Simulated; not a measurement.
{"formula": "La2SiO5", "space_group": "C2/c", "property": "phonon spectrum", "method": {"name": "harmonic phonons by finite displacements in r²SCAN", "program": "The DFT code for the forces and phonopy 4.13 for the interpolation, with our own scripts for the force constants and sums", "known_error": "In our tests of r²SCAN on insulators without moments, the highest optical frequency at Γ, without any longitudinal shift, was typically 1.3% from the measured one (91 crystals) and the entropy at 298 K 1.2% (62), with nine in ten within about 6 and 4%, but one soft polar mode was 30% too low."}, "notes": ["The force constants are from frozen waves at 6 distinct wavevectors, on a superlattice that is at least 14 Å across.", "The LO–TO splitting is from Born charges and ε∞ found by perturbation theory with r²SCAN.", "The optical frequencies at Γ are without the shift of the longitudinal modes.", "The sums over the modes are given whether or not the crystal survives to each temperature, and leave out anharmonicity and thermal expansion.", "An instability between the calculated wavevectors could be missed, as could a weak one to a uniform strain.", "The Debye temperature is that of a Debye spectrum with the same mean frequency, and can lie far from the usual one, which rests on the sound waves.", "The dispersion's lines are in the reciprocal axes of the conventional cell, and run from Γ up to the wave that doubles the primitive cell. A point with * is interpolated, which is least sure for the lowest branches, and can make a real mode imaginary. At ζ = 0 the longitudinal modes have their shift for that direction. Only the lowest and the highest modes are listed, and … stands for the rest.", "Wavevectors q are in the reciprocal axes of the conventional cell.", "The remaining notes are on the crystal's structure and ground state.", "The gap in r²SCAN is typically 20 to 30% too narrow, by our tests."], "caution": "The crystal's structure or ground state is in some doubt; see the notes after the results.", "structure": {"cell": {"a": 14.846, "b": 7.052, "c": 11.072, "beta": 121.6}, "sites": [["La", "8f", 0.0369, 0.2495, 0.4628], ["La", "8f", 0.1461, 0.1235, 0.8313], ["Si", "8f", 0.1787, 0.4153, 0.3126], ["O", "8f", 0.0167, 0.0891, 0.8947], ["O", "8f", 0.0964, 0.5143, 0.1589], ["O", "8f", 0.118, 0.2203, 0.3124], ["O", "8f", 0.1913, 0.4448, 0.9386], ["O", "8f", 0.2067, 0.13, 0.6649]], "relaxed_in": "r²SCAN", "starting_structure": "a calculated one from the Alexandria database"}, "values": {"has_imaginary_modes": false, "highest_frequency_cm-1": 1018, "optical_frequencies_at_gamma_cm-1": [25, 66, 68, 72, 75, 84, 85, 93, 107, 110, 113, 116, 125, 132, 132, 135, 141, 143, 148, 148, 168, 169, 174, 175, 176, 179, 182, 185, 191, 201, 202, 206, 208, 210, 219, 229, 229, 230, 234, 240, 245, 247, 247, 260, 264, 265, 297, 306, 307, 325, 329, 333, 337, 357, 366, 366, 374, 384, 395, 421, 425, 429, 445, 450, 457, 492, 493, 504, 504, 507, 514, 523, 526, 528, 538, 540, 542, 841, 848, 849, 850, 852, 863, 868, 869, 877, 889, 889, 915, 926, 936, 944, 960], "highest_longitudinal_frequency_at_gamma_cm-1": 1018, "frequencies_at_zone_boundary_cm-1": {"q = (1, 0, 1/2)": [30, 30, 58, 58, 66, 66, 79, 79, 88, 88, 100, 100, 110, 110, 112, 112, 127, 127, 132, 132, 153, 153, 154, 154, 166, 166, 181, 181, 187, 187, 196, 196, 203, 203, 206, 206, 211, 211, 226, 226, 234, 234, 240, 240, 251, 251, 258, 258, 293, 293, 307, 307, 330, 330, 357, 357, 364, 364, 366, 366, 388, 388, 405, 405, 455, 455, 466, 466, 498, 498, 506, 506, 514, 514, 531, 531, 533, 533, 543, 543, 844, 844, 850, 850, 860, 860, 868, 868, 885, 885, 899, 899, 927, 927, 992, 992], "q = (1, 0, 0)": [40, 46, 55, 60, 62, 66, 70, 76, 84, 95, 96, 105, 105, 109, 110, 117, 118, 128, 138, 139, 146, 153, 160, 163, 170, 174, 179, 179, 180, 183, 191, 196, 201, 205, 207, 207, 211, 215, 217, 229, 234, 238, 238, 240, 243, 253, 255, 271, 286, 296, 310, 320, 327, 330, 340, 342, 362, 363, 368, 373, 384, 404, 405, 413, 449, 452, 469, 476, 490, 500, 503, 504, 515, 517, 525, 530, 531, 538, 539, 550, 844, 848, 849, 851, 856, 861, 870, 877, 885, 886, 892, 898, 925, 936, 960, 1017], "q = (0, 0, 1/2)": [42, 42, 50, 50, 53, 53, 78, 78, 92, 92, 97, 97, 104, 104, 122, 122, 131, 131, 135, 135, 152, 152, 155, 155, 166, 166, 174, 174, 178, 178, 185, 185, 204, 204, 211, 211, 214, 214, 231, 231, 240, 240, 245, 245, 251, 251, 261, 261, 302, 302, 308, 308, 325, 325, 356, 356, 368, 368, 380, 380, 390, 390, 425, 425, 438, 438, 455, 455, 496, 496, 502, 502, 512, 512, 531, 531, 536, 536, 543, 543, 844, 844, 852, 852, 865, 865, 870, 870, 886, 886, 919, 919, 931, 931, 960, 960], "q = (1/2, 1/2, 0)": [45, 63, 65, 68, 79, 81, 83, 87, 93, 100, 102, 105, 105, 112, 112, 125, 126, 132, 139, 139, 143, 153, 156, 164, 170, 173, 178, 178, 185, 185, 188, 191, 199, 201, 202, 205, 212, 213, 217, 225, 241, 244, 247, 254, 255, 261, 264, 267, 285, 299, 314, 324, 330, 342, 343, 353, 365, 366, 373, 376, 388, 392, 396, 414, 433, 448, 452, 467, 489, 490, 497, 500, 509, 511, 517, 527, 537, 540, 548, 549, 845, 846, 849, 851, 853, 865, 869, 876, 878, 884, 912, 918, 947, 948, 957, 965], "q = (1/2, 1/2, 1/2)": [51, 66, 67, 73, 77, 79, 83, 90, 94, 94, 100, 107, 109, 109, 116, 124, 125, 129, 135, 141, 150, 151, 154, 157, 167, 173, 173, 178, 182, 187, 193, 195, 196, 198, 200, 208, 213, 218, 219, 226, 239, 245, 245, 250, 255, 256, 267, 269, 297, 302, 314, 324, 329, 337, 341, 357, 366, 368, 374, 378, 387, 387, 402, 412, 440, 443, 445, 465, 486, 495, 498, 507, 508, 511, 520, 524, 537, 537, 544, 551, 845, 846, 849, 852, 857, 866, 868, 872, 881, 891, 911, 918, 934, 946, 959, 968]}, "dispersion_cm-1": {"(ζ, 0, 0)": {"ζ = 0": [0, 0, 0, 26, 65, 68, 72, 75, 84, 86, 93, 107, 110, 113, 118, 125, 132, "…", 915, 926, 936, 960, 1017], "ζ = 1/2*": [31, 32, 40, 55, 62, 67, 74, 75, 81, 85, 100, 102, 106, 108, 113, "…", 913, 926, 934, 958, 1016], "ζ = 1": [40, 46, 55, 60, 62, 66, 70, 76, 84, 95, 96, 105, 105, 109, 109, 117, "…", 898, 925, 935, 960, 1017]}, "(0, ζ, 0)": {"ζ = 0": [0, 0, 0, 25, 65, 68, 72, 75, 84, 85, 93, 107, 110, 113, 116, 125, 132, "…", 926, 935, 944, 957, 960], "ζ = 1/2*": [42, 56, 62, 78, 80, 83, 83, 86, 91, 97, 100, 104, 107, 112, 113, "…", 917, 940, 947, 957, 969], "ζ = 1": [40, 46, 55, 60, 62, 66, 70, 76, 84, 95, 96, 105, 105, 109, 109, 117, "…", 898, 925, 935, 960, 1017]}, "(0, 0, ζ)": {"ζ = 0": [0, 0, 0, 27, 65, 68, 72, 75, 84, 86, 93, 107, 110, 113, 116, 125, 133, "…", 919, 926, 936, 959, 960], "ζ = 1/4*": [25, 27, 33, 51, 56, 67, 71, 79, 79, 86, 96, 101, 110, 113, 117, "…", 920, 928, 934, 959, 960], "ζ = 1/2": [42, 42, 50, 50, 53, 53, 78, 78, 92, 92, 97, 97, 104, 104, 122, 122, 131, 131, 135, 135, 152, 152, 155, 155, 166, 166, 174, 174, 178, 178, "…", 870, 870, 886, 886, 919, 919, 931, 931, 960, 960]}}, "density_of_states": {"bin_width_cm-1": 100, "percent_of_modes": [11, 23, 17, 13, 9, 10, 0, 0, 11, 6, 0]}, "mean_frequency_cm-1": 371, "mean_frequency_by_element_cm-1": {"La": 136, "Si": 583, "O": 422}, "debye_temperature_of_the_mean_frequency_K": 711, "widest_gap_cm-1": 283, "branch_groups": [{"branches": 48, "range_cm-1": [0, 271], "kinetic_energy_percent": {"La": 49, "O": 45}}, {"branches": 20, "range_cm-1": [284, 478], "kinetic_energy_percent": {"O": 92}}, {"branches": 12, "range_cm-1": [486, 558], "kinetic_energy_percent": {"O": 78, "Si": 20}}, {"branches": 16, "range_cm-1": [841, 1018], "kinetic_energy_percent": {"O": 67, "Si": 33}}], "zero_point_energy_meV_per_atom": 69.0, "vibrational_free_energy_meV_per_atom": {"50 K": 69, "100 K": 67, "200 K": 56, "298 K": 37, "600 K": -55, "1000 K": -232}, "vibrational_entropy_J_per_K_mol_atoms": {"50 K": 1.9, "100 K": 6.2, "200 K": 14.7, "298 K": 21.5, "600 K": 36.2, "1000 K": 48.2}, "isochoric_heat_capacity_J_per_K_mol_atoms": {"50 K": 3.8, "100 K": 9.0, "200 K": 15.4, "298 K": 18.8, "600 K": 22.8, "1000 K": 24.1}, "isochoric_specific_heat_at_298_K_J_per_g_K": 0.389, "mean_on_site_force_constant_N_per_m": {"La": 199, "Si": 718, "O": 227}, "rms_displacement_along_one_axis_at_298_K_Å": {"La": 0.081, "Si": 0.073, "O": 0.103}, "rms_displacement_along_one_axis_at_0_K_Å": {"La": 0.034, "Si": 0.042, "O": 0.061}, "rms_displacement_by_axis_at_298_K_Å": {"La": {"a": 0.086, "b": 0.085, "c": 0.076}, "Si": {"a": 0.074, "b": 0.074, "c": 0.078}, "O": {"a": 0.106, "b": 0.107, "c": 0.104}}}, "ground_state": {"method": "r²SCAN", "program": "dft", "energy_above_hull_meV_per_atom": 23, "magnetic_order": "none"}, "notes_on_the_results": {"notes": ["The zone's boundary is listed only where a wave doubles the cell. The softest mode there has 77% of its kinetic energy on La and 19% on O. O moves furthest.", "The remaining notes are on the crystal's structure and ground state.", "The crystal lies 23 meV per atom above another structure of this formula, one from the Materials Project in space group P2_1/c."]}, "run_times": {"this_property": ["r²SCAN single point (32 atoms, 24 k-points): 27 s on 4 vCPUs (AMD EPYC).", "r²SCAN single point, 217 runs: from 9 s (32 atoms, 24 k-points) to 61 s (64 atoms, 12 k-points) on 16 vCPUs, summing to 89 min.", "r²SCAN DFPT permittivity and Born charges with their ground state (32 atoms, 24 k-points, further k-points of its own for the field's response): 19 s on 16 vCPUs (AMD EPYC).", "phonopy, phonon spectrum and thermal properties from given force constants (32 atoms): 38 s on 4 vCPUs (Intel Xeon).", "phonopy, phonon density of states from given force constants (32 atoms): 16 s on 4 vCPUs (Intel Xeon).", "phonopy, phonon dispersion from given force constants (32 atoms): 2 s on 4 vCPUs (Intel Xeon).", "Together these used 24 vCPU-hours."]}}